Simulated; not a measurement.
{"material": "ZrNi₂Ga on CdS(0001)", "family": "metallic compounds on III–V and II–VI semiconductors", "design": {"semiconductor": "CdS", "face": "(0001)", "contact": "ZrNi2Ga"}, "name": "ZrNi₂Ga on CdS(0001)", "semiconductor": "CdS", "semiconductor_face": "(0001)", "contact": "ZrNi2Ga", "contact_structure": "relaxed from COD 1522464", "contact_space_group": "Fm-3m", "spin": "none, so any magnetic order is left out", "terminating_element": null, "segregated_element": null, "method": "Periodic cells of alternating semiconductor and contact, each with two interfaces and its own orientation of the contact, which takes the strain. The learned potential PET-MAD chose each cell's endings and arrangement. Our DFT code then relaxed all but the semiconductor's middle in r²SCAN (PAW, 480 eV). A barrier joins r²SCAN's Fermi level to the bulk's HSE06 band edges through the electrostatic potential in that middle, with spin–orbit coupling in the valence edge. It is the named face's, and the interface energy is the mean of that face's and the opposite one's. The interface energy is against the bulk semiconductor and the strained contact, whose strain energy is the learned potential's, at the chemical potentials given, which are in the middle of any range that is left free, and against the pure element for any added atoms. That with no reservoir has each cell at the potentials that favour it least, of those that the two crystals allow. A relaxation has settled once its forces are under 0.12 eV/Å and the next step promises under 0.03 eV, or once they are under 0.35 eV/Å and two steps have gained under 0.03 eV.", "check_against_measurements": {"summary": "This method failed its comparison with measurements on such contacts. Against 47 published barriers of cleanly laid contacts on III–V crystals, nearly all pure metals and two on an antimony-covered face, it was 0.30 eV off (root mean square), and 0.19 eV too low on average. The difference between two contacts on one crystal was 0.22 eV off, which is worse than the 0.17 eV of predicting none, though the difference between two semiconductors under one metal did beat that. These compounds, the ordered alloys and interface energies are unchecked. So these values are this method's, and aren't known to be a real contact's.", "properties": {}}, "notes": ["on this polar face the barrier is rough, as the potential's slope in the semiconductor's middle is followed in a straight line to the face", "every interface is clean and at 0 K; the search lets the outer 3 to 4 Å of each crystal mix, which for a reactive metal can take up most or all of the contact, as that may be only 11 Å thick", "the search is short and can miss the lowest arrangement, and the barriers have no image lowering or band bending", "the k-mesh is shifted to leave out the zone's centre, so states at a band's very edge aren't sampled; a negative barrier means that the Fermi level lies in the band, and its size is rough", "VASP supplied the band edges' small steps from the k-mesh to the true extrema, and the spin–orbit shift", "the search could add or remove outer atoms, so the element that meets the contact needn't be the one that usually ends this face", "the comparison with measurements above has no II–VI crystal; in a separate one, electron barriers on ZnS, ZnTe and CdTe were nearly 0.4 eV too low"], "caution": "Some of these results are doubtful; see the notes after them.", "electron_barrier_eV": -0.44, "hole_barrier_eV": 2.61, "hse06_band_gap_eV": 2.16, "interface_energy_J_per_m2": -1.27, "interface_energy_with_no_reservoir_J_per_m2": 0.36, "values_are": "means over the cells", "cells_without_a_result": 0, "barrier_standard_error_eV": 0.14, "barrier_standard_error_is": "from the 0.14 eV by which such a contact's cells usually scatter", "chemical_potentials_against_the_elements_eV": {"Cd": -0.81, "S": -0.81, "Zr": -0.72, "Ni": -0.36, "Ga": -0.72}, "cells": [{"contact_face": "(111)", "contact_strains_percent": [-2.7, -2.7], "area_angstrom2": 45.2, "formula": "Cd20Ga9Ni18S26Zr12", "electron_barrier_eV": -0.44, "hole_barrier_eV": 2.61, "interface_energy_J_per_m2": -1.27, "rough_electron_barrier_at_the_opposite_face_eV": 0.67, "k_mesh": [4, 4, 1], "largest_force_eV_per_angstrom": 0.086, "relaxation_settled": true, "thickest_mixed_layer_angstrom": 0.0, "contact_atoms": 39, "contact_atoms_over_3.6_angstrom_from_the_semiconductors": 27, "structure_from_the_learned_potential": {"lattice_angstrom": [[0.0, 7.223, 0.0], [-6.256, -3.612, 0.0], [-2.517, 0.916, 38.301]], "species": ["Ni", "Ni", "Ni", "Ga", "Ga", "Ga", "Ni", "Ni", "Ni", "Zr", "Zr", "Zr", "S", "S", "S", "S", "Cd", "Cd", "S", "S", "S", "Cd", "Cd", "Cd", "S", "S", "S", "Cd", "Cd", "Cd", "S", "S", "S", "Cd", "Cd", "Cd", "S", "S", "S", "Cd", "Cd", "Cd", "S", "S", "S", "Cd", "Cd", "Cd", "S", "S", "S", "Cd", "Cd", "Cd", "S", "S", "S", "S", "Zr", "Zr", "Zr", "Ni", "Ni", "Ni", "Ga", "Ga", "Ga", "Ni", "Ni", "Ni", "Zr", "Zr", "Zr", "Ni", "Ni", "Ni", "Ga", "Ga", "Ga", "Ni", "Ni", "Ni", "Zr", "Zr", "Zr"], "cartesian_positions_angstrom": [[-1.661, 1.505, -16.757], [-5.819, 1.48, -16.752], [-3.724, -2.113, -16.614], [-1.644, -0.909, -16.404], [-3.74, 2.684, -16.352], [-5.834, -0.91, -16.35], [-5.813, 3.905, -15.664], [-3.77, 0.285, -15.54], [-1.671, 3.873, -15.536], [-1.598, 1.161, -14.172], [-6.088, 1.713, -14.166], [-3.336, -1.886, -13.96], [-5.422, -3.082, -13.495], [-4.025, 0.654, -13.293], [-1.487, 3.476, -13.287], [-1.487, -0.813, -12.542], [-4.193, -0.849, -11.084], [-2.852, 4.038, -11.066], [-6.239, -3.596, -9.12], [-2.056, 3.596, -8.792], [-4.174, 0.042, -8.8], [-1.948, 6.106, -8.046], [-6.225, -1.351, -8.037], [-4.293, 2.513, -8.035], [-6.256, -1.204, -5.5], [-2.085, 6.019, -5.5], [-4.17, 2.408, -5.5], [-4.17, 0.0, -4.666], [0.0, 0.0, -4.666], [-2.085, 3.612, -4.666], [-4.17, 0.0, -2.112], [0.0, 0.0, -2.112], [-2.085, 3.612, -2.112], [-6.256, -1.204, -1.277], [-2.085, 6.019, -1.277], [-4.17, 2.408, -1.277], [-6.256, -1.204, 1.277], [-2.085, 6.019, 1.277], [-4.17, 2.408, 1.277], [-4.17, 0.0, 2.112], [0.0, 0.0, 2.112], [-2.085, 3.612, 2.112], [-4.17, 0.0, 4.666], [0.0, 0.0, 4.666], [-2.085, 3.612, 4.666], [-6.256, -1.204, 5.5], [-2.085, 6.019, 5.5], [-4.17, 2.408, 5.5], [-2.122, -1.186, 8.078], [0.002, 2.357, 8.08], [-4.128, 2.427, 8.079], [-6.253, 3.549, 8.853], [-4.217, 0.025, 8.852], [-2.033, 3.637, 8.855], [-0.011, 4.818, 10.839], [-3.801, -0.22, 11.536], [-2.475, 3.396, 11.538], [-0.011, 0.438, 11.539], [-4.484, 2.23, 12.404], [-0.009, 2.762, 12.403], [-1.79, 5.844, 12.41], [-0.005, 0.027, 13.807], [-4.153, -0.016, 13.807], [-2.115, 3.597, 13.807], [-2.093, 1.201, 14.589], [-4.178, -2.408, 14.584], [-0.006, 4.814, 14.661], [-4.171, 2.408, 14.957], [-0.01, 2.4, 14.956], [-2.099, -1.202, 14.964], [-2.106, 3.609, 16.38], [-4.168, -0.01, 16.386], [0.002, 0.013, 16.38], [-4.172, -2.408, 17.572], [-0.005, 4.82, 17.547], [-2.094, 1.201, 17.54], [-0.003, 2.411, 18.244], [-2.09, -1.203, 18.276], [-4.177, 2.402, 18.281], [-2.104, 3.624, 18.969], [-4.171, 0.003, 18.996], [-0.001, -0.019, 18.97], [-4.205, -2.407, 20.172], [-0.022, 4.787, 20.165], [-2.046, 1.228, 20.122]]}, "structure_relaxed_in_r2scan": {"lattice_angstrom": [[0.0, 7.223, 0.0], [-6.256, -3.612, 0.0], [-2.487, 0.886, 38.271]], "species": ["Ni", "Ni", "Ni", "Ga", "Ga", "Ga", "Ni", "Ni", "Ni", "Zr", "Zr", "Zr", "S", "S", "S", "S", "Cd", "Cd", "S", "S", "S", "Cd", "Cd", "Cd", "S", "S", "S", "Cd", "Cd", "Cd", "S", "S", "S", "Cd", "Cd", "Cd", "S", "S", "S", "Cd", "Cd", "Cd", "S", "S", "S", "Cd", "Cd", "Cd", "S", "S", "S", "Cd", "Cd", "Cd", "S", "S", "S", "S", "Zr", "Zr", "Zr", "Ni", "Ni", "Ni", "Ga", "Ga", "Ga", "Ni", "Ni", "Ni", "Zr", "Zr", "Zr", "Ni", "Ni", "Ni", "Ga", "Ga", "Ga", "Ni", "Ni", "Ni", "Zr", "Zr", "Zr"], "cartesian_positions_angstrom": [[-1.66, 1.507, -16.735], [-5.814, 1.483, -16.705], [-3.715, -2.094, -16.597], [-1.633, -0.902, -16.459], [-3.732, 2.707, -16.463], [-5.823, -0.914, -16.458], [-5.787, 3.91, -15.67], [-3.763, 0.306, -15.55], [-1.644, 3.872, -15.547], [-1.567, 1.146, -14.185], [-6.07, 1.722, -14.173], [-3.302, -1.881, -13.996], [-5.382, -3.081, -13.499], [-4.013, 0.664, -13.3], [-1.464, 3.457, -13.308], [-1.46, -0.815, -12.534], [-4.237, -0.871, -11.099], [-2.912, 4.02, -11.096], [-6.257, -3.607, -9.096], [-2.069, 3.586, -8.796], [-4.193, 0.04, -8.786], [-1.982, 6.085, -8.068], [-6.236, -1.349, -8.051], [-4.29, 2.51, -8.049], [-6.256, -1.204, -5.5], [-2.085, 6.019, -5.5], [-4.17, 2.408, -5.5], [-4.17, 0.0, -4.666], [0.0, 0.0, -4.666], [-2.085, 3.612, -4.666], [-4.17, 0.0, -2.112], [0.0, 0.0, -2.112], [-2.085, 3.612, -2.112], [-6.256, -1.204, -1.277], [-2.085, 6.019, -1.277], [-4.17, 2.408, -1.277], [-6.256, -1.204, 1.277], [-2.085, 6.019, 1.277], [-4.17, 2.408, 1.277], [-4.17, 0.0, 2.112], [0.0, 0.0, 2.112], [-2.085, 3.612, 2.112], [-4.17, 0.0, 4.666], [0.0, 0.0, 4.666], [-2.085, 3.612, 4.666], [-6.256, -1.204, 5.5], [-2.085, 6.019, 5.5], [-4.17, 2.408, 5.5], [-2.131, -1.18, 8.059], [-0.001, 2.357, 8.06], [-4.129, 2.43, 8.06], [-6.256, 3.547, 8.889], [-4.225, 0.029, 8.892], [-2.031, 3.641, 8.89], [-0.021, 4.822, 10.797], [-3.8, -0.218, 11.549], [-2.511, 3.399, 11.545], [-0.034, 0.471, 11.544], [-4.514, 2.238, 12.423], [-0.026, 2.782, 12.432], [-1.788, 5.845, 12.407], [-0.028, 0.056, 13.804], [-4.152, -0.014, 13.818], [-2.148, 3.605, 13.804], [-2.096, 1.216, 14.69], [-4.191, -2.406, 14.688], [-0.019, 4.821, 14.689], [-4.177, 2.408, 14.93], [-0.009, 2.408, 14.952], [-2.109, -1.192, 14.91], [-2.099, 3.628, 16.368], [-4.17, -0.002, 16.387], [-0.005, -0.013, 16.369], [-4.189, -2.403, 17.526], [-0.006, 4.814, 17.498], [-2.1, 1.216, 17.488], [0.008, 2.397, 18.225], [-2.078, -1.211, 18.259], [-4.158, 2.399, 18.262], [-2.058, 3.594, 18.957], [-4.153, -0.019, 19.004], [0.039, -0.026, 18.958], [-4.159, -2.418, 20.137], [0.012, 4.786, 20.125], [-2.044, 1.191, 20.078]]}}], "notes_on_the_results": {"notes": ["in cell 1 the two interfaces together are rich in the semiconductor's anions, as the search could choose among a face's endings and add atoms; a real contact with fewer to draw on could have another barrier", "at electron barriers under 0.18 eV the Fermi level is inside r²SCAN's own conduction band, whose electrons may hold the barrier up", "a negative interface energy may mean that the two crystals gain by reacting, or may come from where a free chemical potential was put in its range. The barrier is that of the arrangements found, and another search could give a different one", "the search could add or remove atoms at the chemical potentials given, as if from a reservoir, and the interface energy includes what that gained; had the two crystals been their only source, with pure elements left over, the same cells would give 0.36 J/m², or less if those elements reacted in turn", "the calculated gap is 0.2 to 0.4 eV narrower than the measured one"]}, "run_times": ["structure search with the learned potential PET-MAD (85 atoms): 410 s on 16 vCPUs (AMD EPYC).", "r²SCAN relaxation in our DFT code (85 atoms): 81 s on 16 vCPUs (AMD EPYC).", "r²SCAN single point in our DFT code (85 atoms): 186 s on 16 vCPUs (AMD EPYC)."]}